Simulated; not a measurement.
{"formula": "NaNpMo2O8", "space_group": "I-4", "property": "magnetic ordering temperature, exchange couplings and magnons", "method": {"name": "r²SCAN+U (U = 1 eV on Np and 2.7 eV on Mo) fit to collinear orders' energies, with a classical Monte Carlo", "program": "The DFT code and UppASD 6.0.2", "known_error": "Our tests had too few crystals with such spins to give its error."}, "notes": ["The couplings are from the energies of collinear orders, with the relaxed crystal held. 6 runs were made, in cells of up to 24 atoms. The k-meshes have 32 to 36 points. The order's distortion, which is averaged out of the structure, is left out of these runs too. It lowers the calculated order, so the model can understate that order's stability and its ordering temperature.", "The Curie–Weiss temperature is much rougher than an ordering temperature, and can have the wrong sign where couplings compete.", "With the same couplings, quantum spins S would have mean-field and Curie–Weiss temperatures (S + 1)/S times as large as these classical ones.", "With a U the couplings and magnons may still be too strong. Classical spins order too low, which can hide that in the temperature.", "The remaining notes are on the crystal's structure and ground state.", "The ground state's moments on neptunium are the spins alone, without the orbital moments that spin–orbit coupling brings. The real moments on neptunium, and their order, may be quite different, or they may vanish.", "With spin–orbit coupling a gap in r²SCAN+U is usually too narrow, so it needn't be nearer the real one than the gap without.", "r²SCAN+U can choose the wrong magnetic order, or give one to a crystal that really has none."], "caution": "The crystal's structure or ground state is in some doubt; see the notes after the results.", "values": {"curie_temperature_K": null}, "structure": {"cell": {"a": 5.297, "c": 11.482}, "sites": [["Na", "2a", 0, 0, 0], ["Np", "2c", 0, 0.5, 0.25], ["Mo", "2b", 0, 0, 0.5], ["Mo", "2d", 0, 0.5, 0.75], ["O", "8g", 0.1444, 0.2373, 0.4129], ["O", "8g", 0.1534, 0.74, 0.8323]], "relaxed_in": "r²SCAN+U (U = 1 eV on Np and 2.7 eV on Mo)", "starting_structure": "a calculated one from the Open Quantum Materials Database"}, "ground_state": {"method": "r²SCAN+U", "program": "dft", "energy_above_hull_meV_per_atom": 3, "magnetic_order": "ferromagnetic"}, "notes_on_the_results": {"notes": ["Because of the f moments of Np, none of the figures below is given as a value.", "They are fitted to E = −Σ J e·e over pairs of unit vectors, so a positive J favours parallel spins. There are 3 couplings, out to 7.5 Å, which take in those of longer bonds. They have as many terms as there are energies, so nothing tests the fit. The spins are Np 4.0 μB, by the orders' net moments. Spin–orbit coupling is left out, and the functional describes the f moments of Np badly, so what follows may be far from the truth.", "The chief couplings in meV, each with the first atom's number of such neighbours: Np–Np +0.12 (4 at 5.30 Å), +0.12 (8 at 6.85 Å), +0.10 (4 at 7.49 Å).", "All of one atom's couplings add up to: Np +1.87 meV.", "In the model this order is stable against every small turn, so no spiral, canting or other order lies lower.", "In a classical Monte Carlo (UppASD) it orders at 6.0 K, against 7.2 K in mean field. The Curie–Weiss temperature is +7.2 K for these classical spins.", "Magnons, by UppASD's linear spin-wave theory without anisotropy: their band is 1.2 meV wide, and the stiffness D of ħω = Dq² is 6.8 meV Å², the geometric mean of three principal values that run from 6.2 to 8.1. That is an exchange stiffness A of 0.07 pJ/m.", "The remaining notes are on the crystal's structure and ground state.", "An order of the f orbitals strains the crystal by up to 0.4% and shifts atoms by up to 0.02 Å, which is averaged out in the structure that is given."]}, "run_times": {"this_property": ["r²SCAN+U single point, 4 runs (24 atoms, spin-polarised): from 47 s (36 k-points) to 70 s (32 k-points) on 16 vCPUs (Intel Xeon), summing to 4.1 min.", "r²SCAN+U single point, 2 runs (24 atoms, 36 k-points, spin-polarised): 3.3 to 3.7 min each on 4 vCPUs (Intel Xeon).", "UppASD, classical Heisenberg Monte Carlo temperature scan with the model's ground state and spin waves (1 spin and 8 couplings per cell, supercells of some thousands of spins): 17 s on 16 vCPUs (Intel Xeon).", "Together these used 99 vCPU-minutes."]}}